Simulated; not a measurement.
{"formula": "Rh6Zn5B", "space_group": "Immm", "property": "plasma frequency and Fermi velocity", "method": {"name": "r²SCAN", "program": "The DFT code and BoltzTraP2 26.3.1", "known_error": "In our tests on 28 metals, its plasma frequencies missed the measured ones by 13% in the median and were mostly too high, most of all in the magnets Fe and FeSn, at 1.7 and 2.6 times the measured."}, "notes": ["BoltzTraP2 interpolated the bands from 4348 irreducible k-points. The sums over the Fermi surface are at 300 K, without spin–orbit coupling. The plasma frequency is Drude's, unscreened. All electrons are taken to have one mean free path λ, which isn't calculated. Correlations that make electrons heavier are left out."], "structure": {"cell": {"a": 4.154, "b": 5.971, "c": 12.309}, "sites": [["Rh", "4g", 0, 0.2779, 0], ["Rh", "8l", 0, 0.2317, 0.3461], ["Zn", "2b", 0, 0.5, 0.5], ["Zn", "4i", 0, 0, 0.1639], ["Zn", "4j", 0.5, 0, 0.3171], ["B", "2c", 0.5, 0.5, 0]], "relaxed_in": "r²SCAN", "starting_structure": "a calculated one from the Alexandria database"}, "values": {"plasma_frequency_eV": 5.52, "rms_fermi_velocity_1e5_m_per_s": 5.93, "resistivity_times_mean_free_path_1e-16_ohm_m2": 10.0, "lowest_plasma_frequency_eV": 5.18, "highest_plasma_frequency_eV": 5.99, "resistivity_times_mean_free_path_along_best_axis_1e-16_ohm_m2": 8.91, "resistivity_times_mean_free_path_along_worst_axis_1e-16_ohm_m2": 11.1}, "ground_state": {"method": "r²SCAN", "program": "dft", "energy_above_hull_meV_per_atom": 83, "magnetic_order": "none"}, "notes_on_the_results": {"notes": ["The plasma frequency is 5.99 eV along a, 5.36 along b and 5.18 along c, with a root mean square of 5.52. On their own k-mesh, these sums have 0.42 states per eV and atom at the Fermi level.", "The resistivity times λ is 8.91 × 10⁻¹⁶ Ω m² along a, 10.3 along b and 11.1 along c, with a harmonic mean of 10.0."]}, "run_times": {"this_property": ["r²SCAN single point with band energies, 13 runs (12 atoms, 320 k-points): from 9 s (bands at 93 k-points) to 42 s (bands at 1,087 k-points) on 16 vCPUs, summing to 5.8 min.", "BoltzTraP2, band interpolation and Boltzmann transport, 4 runs (12 atoms, 9 bands): from 5 s (93 irreducible k-points) to 15 s (1,634 irreducible k-points) on 4 vCPUs (AMD EPYC), summing to 38 s.", "BoltzTraP2, band interpolation and Boltzmann transport (12 atoms, 9 bands, 4,348 irreducible k-points): 65 s on 32 vCPUs (Intel Xeon).", "Together these used 2.2 vCPU-hours."]}}